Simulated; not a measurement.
{"material": "amorphous SiO₂/largely crystalline HfO₂ with an oxide layer of 75% Bi and 25% La", "family": "dipole layers between amorphous silica and largely crystalline hafnia", "design": {"dopant": "La", "codopant": "Bi", "share": 75}, "added_cations_1e14_per_cm2": {"Bi": 5.44, "La": 1.81}, "method": "Learned potentials made this structure. NEP89 quenched the two films, and PET-MAD relaxed them, and then, with every mass set to 25 u, melted the middle of the stack at 5000 K, held it at 3200 K for 4.5 ps, cooled it to 1400 K in 9 ps and then to 100 K, and relaxed it. r²SCAN at 500 eV (PAW, Γ point, dipole correction) then relaxed it for up to 12 steps, towards 0.12 eV/Å. Atoms tagged 0 stayed where the potentials put them, and those tagged 2 moved as one body. The undoped stacks' and crystalline oxides' values were calculated beforehand in the DFT code, with the same PAW files. A threshold shift is the vacuum step of a blank, which is the same stack with a layer of HfO₂, less this stack's.", "check_against_measurements": "This method missed its check: for six elements, differences between mean shifts were 0.32 V off, where 0.25 was allowed and predicting no change gives 0.44. That supports a large change's direction, and not its size. The other quantities are unchecked. No measured shift was compared for Bi.", "limits": "There is no silicon channel, gate metal or fixed charge, and the layer was put at the interface by hand. The potentials have no explicit long-range electrostatics. PET-MAD's energies favour large dipoles more than r²SCAN's do, so it probably exaggerates differences between layers. The slab's free faces can set its gap. The melt's height is fixed by an assumed volume for each oxide, which the added thickness mostly repeats.", "note": "This is one small glass. Its step scatters from glass to glass by 0.6 to 1.2 V, depending on the layer, so only the mean of many is a prediction. A state's shares are as the DFT code divides it among the atoms, and another division would give other shares.", "zero_of_the_shifts": "The blank only adds HfO₂ to HfO₂, which should shift nothing, yet its vacuum step lies 0.26 ± 0.05 V from that of the stack with no layer, for an unknown cause. So the zero of these shifts is unsure by about that much, and those from the blank were mostly more negative than the measured ones.", "threshold_shift_of_all_cells_V": {"mean": -0.705, "standard_error": 0.06, "cells": 126, "mean_from_the_stack_with_no_layer": -0.448}, "r2SCAN": {"vacuum_step_hafnia_less_silica_eV": -1.606, "slab_gap_eV": 3.375, "highest_filled_state_shares": {"Si": 0.04, "O": 0.94, "Hf": 0.0, "Bi": 0.0, "La": 0.02}, "lowest_empty_state_shares": {"Si": 0.01, "O": 0.44, "Hf": 0.04, "Bi": 0.48, "La": 0.02}, "threshold_shift_V": 0.365, "largest_force_left_eV_per_angstrom": 0.371, "dopants": {"Bi": {"effective_coordination_number": 3.59, "oxygen_bond_angstrom": 2.199, "share_of_its_oxygens_on_Si": 0.35, "share_of_its_oxygens_on_Hf": 0.41}, "La": {"effective_coordination_number": 5.43, "oxygen_bond_angstrom": 2.374, "share_of_its_oxygens_on_Si": 0.31, "share_of_its_oxygens_on_Hf": 0.62}}, "Si_O_Si_bridges": 42, "oxygens_on_one_Si": 12, "O_O_bonds": 0}, "structure_from_the_learned_potentials": {"cell_angstrom": [10.5, 10.5, 30.0], "elements": "Si Si O O O O Si Si O Si Si Si O O Si O O O O O Si Si Si O Si Si O O Si Si O Si O O O O O Si Si O O O O O O O O O O O Si O Si O O O Si O O O Si O O O O O O O O Si Si O O O O O Hf Hf Hf O O O Hf O O O O O Hf O Hf O Hf O O O O Hf O O Hf O Hf Hf Hf O O Hf Hf O Hf O O O O O Hf O O O O O Hf Hf Hf O Hf O Hf O O O O O O Hf O O O O O Hf O Hf O Bi Bi O O La O Bi Bi O Bi Bi O O La O O O O O", "tags": "11101110100010000010101010011111000100001110011001001010010111100110010111211111121212222121212112221222111211222212111221212112221111222222112111111111111111111111", "positions_angstrom": [[0.248, 0.184, 11.05], [8.368, 0.816, 9.372], [1.827, 5.735, 9.71], [2.651, 1.291, 7.366], [3.798, 8.16, 10.736], [7.145, 9.277, 16.738], [2.451, 7.14, 13.849], [8.625, 1.405, 6.256], [3.603, 7.12, 14.979], [2.862, 2.906, 7.296], [1.826, 6.92, 8.649], [10.411, 3.842, 6.207], [5.856, 6.87, 11.915], [6.499, 3.457, 7.53], [7.624, 4.631, 7.574], [4.256, 3.054, 6.375], [7.015, 5.874, 6.75], [8.949, 10.359, 5.834], [7.989, 8.149, 12.932], [7.37, 8.236, 5.708], [8.91, 9.383, 13.471], [3.783, 0.12, 7.403], [2.881, 4.554, 10.024], [3.461, 9.398, 6.372], [7.413, 7.3, 11.671], [7.291, 8.768, 8.914], [8.755, 1.414, 7.899], [4.447, 9.533, 16.764], [5.693, 8.536, 17.046], [8.413, 4.712, 10.634], [7.924, 0.056, 14.021], [4.303, 6.743, 11.411], [2.096, 7.242, 5.503], [6.136, 8.044, 8.024], [7.091, 1.838, 5.77], [3.235, 6.404, 12.59], [9.135, 4.276, 7.119], [0.604, 6.722, 5.99], [6.324, 7.329, 6.56], [3.176, 3.6, 8.755], [9.948, 4.095, 10.629], [0.403, 1.728, 11.513], [8.014, 1.753, 10.585], [7.843, 4.937, 9.137], [9.776, 2.42, 5.624], [7.429, 8.191, 10.363], [1.582, 8.357, 9.309], [1.421, 3.504, 6.789], [3.222, 7.095, 7.826], [8.579, 6.212, 11.36], [3.409, 7.758, 6.348], [8.639, 8.682, 7.955], [4.183, 6.099, 16.067], [4.869, 7.239, 5.839], [4.967, 2.85, 12.882], [10.0, 7.893, 5.725], [8.78, 8.806, 6.307], [1.831, 10.212, 10.881], [7.026, 10.352, 9.162], [7.397, 4.09, 11.655], [0.533, 3.341, 11.579], [5.887, 8.383, 18.688], [8.276, 3.73, 14.344], [5.224, 0.85, 7.179], [3.758, 9.966, 8.864], [2.11, 3.671, 11.162], [4.211, 5.378, 10.494], [0.204, 5.249, 5.37], [0.657, 6.54, 7.608], [2.792, 9.219, 9.974], [5.748, 2.313, 6.658], [9.79, 0.006, 9.776], [3.014, 5.962, 17.187], [9.106, 5.84, 16.037], [7.955, 2.456, 24.625], [9.895, 1.273, 15.455], [10.154, 4.073, 20.48], [5.087, 4.12, 20.475], [5.051, 7.838, 20.522], [1.099, 0.797, 19.04], [5.897, 5.981, 20.916], [2.705, 5.961, 24.619], [10.226, 7.831, 20.367], [10.396, 2.459, 24.568], [3.306, 4.428, 19.601], [7.957, 5.955, 24.62], [2.698, 9.46, 24.622], [10.35, 7.712, 22.611], [9.101, 7.708, 24.198], [9.152, 2.158, 20.3], [6.514, 9.456, 23.097], [1.091, 2.454, 20.989], [9.102, 0.705, 24.2], [3.369, 7.173, 19.689], [7.627, 4.203, 22.808], [5.888, 3.742, 18.695], [3.882, 2.371, 20.8], [3.848, 0.708, 24.198], [5.1, 0.706, 22.613], [7.63, 0.704, 22.812], [0.439, 1.253, 17.121], [5.101, 7.706, 22.611], [3.848, 7.709, 24.195], [3.851, 4.208, 24.199], [5.064, 0.749, 20.418], [6.483, 1.88, 15.638], [9.854, 8.915, 14.708], [1.265, 5.961, 23.092], [10.356, 0.626, 20.583], [0.845, 7.544, 18.628], [6.515, 5.955, 23.097], [7.628, 7.708, 22.81], [5.1, 4.207, 22.615], [10.352, 0.708, 22.612], [8.478, 4.521, 19.66], [10.397, 5.96, 24.565], [7.563, 2.765, 19.139], [6.437, 9.445, 20.925], [8.402, 2.547, 17.287], [2.378, 7.712, 22.803], [2.38, 0.711, 22.806], [1.037, 9.317, 20.876], [6.514, 2.454, 23.098], [2.425, 2.54, 19.345], [1.262, 9.461, 23.092], [9.04, 9.614, 20.546], [8.064, 0.692, 16.037], [10.392, 9.461, 24.567], [1.265, 2.46, 23.094], [2.703, 2.46, 24.623], [0.871, 4.101, 18.903], [0.655, 5.982, 20.813], [9.148, 0.063, 17.831], [8.745, 7.729, 18.903], [5.139, 9.456, 24.565], [9.102, 4.205, 24.195], [5.145, 2.456, 24.571], [5.147, 5.96, 24.571], [7.95, 9.457, 24.63], [2.379, 4.21, 22.808], [3.919, 9.582, 20.535], [2.071, 5.841, 18.889], [10.351, 4.206, 22.609], [7.668, 9.534, 19.051], [2.099, 2.401, 17.258], [1.32, 10.403, 14.285], [3.371, 3.546, 13.815], [5.505, 6.983, 16.574], [1.479, 10.191, 16.493], [7.107, 2.186, 12.684], [1.174, 6.298, 14.331], [4.252, 1.376, 16.49], [7.248, 4.069, 16.082], [9.992, 9.924, 12.322], [9.697, 7.681, 16.797], [9.684, 5.429, 13.821], [3.772, 0.993, 18.758], [4.63, 4.643, 15.479], [2.608, 9.333, 18.635], [3.083, 1.495, 14.673], [6.622, 0.808, 18.974], [0.379, 3.786, 13.117], [2.209, 8.689, 13.504], [6.408, 2.516, 20.98]]}, "structure_after_r2SCAN": {"cell_angstrom": [10.5, 10.5, 30.0], "elements": "Si Si O O O O Si Si O Si Si Si O O Si O O O O O Si Si Si O Si Si O O Si Si O Si O O O O O Si Si O O O O O O O O O O O Si O Si O O O Si O O O Si O O O O O O O O Si Si O O O O O Hf Hf Hf O O O Hf O O O O O Hf O Hf O Hf O O O O Hf O O Hf O Hf Hf Hf O O Hf Hf O Hf O O O O O Hf O O O O O Hf Hf Hf O Hf O Hf O O O O O O Hf O O O O O Hf O Hf O Bi Bi O O La O Bi Bi O Bi Bi O O La O O O O O", "tags": "11101110100010000010101010011111000100001110011001001010010111100110010111211111121212222121212112221222111211222212111221212112221111222222112111111111111111111111", "positions_angstrom": [[0.262, 0.139, 11.061], [8.403, 0.783, 9.362], [1.818, 5.733, 9.71], [2.651, 1.291, 7.366], [3.789, 8.146, 10.717], [7.827, 9.131, 16.792], [2.937, 7.284, 14.062], [8.625, 1.405, 6.256], [4.262, 6.918, 14.923], [2.862, 2.906, 7.296], [1.826, 6.92, 8.649], [10.411, 3.842, 6.207], [5.828, 6.917, 11.934], [6.499, 3.457, 7.53], [7.624, 4.631, 7.574], [4.256, 3.054, 6.375], [7.015, 5.874, 6.75], [8.949, 10.359, 5.834], [7.971, 8.212, 12.93], [7.37, 8.236, 5.708], [9.081, 9.272, 13.503], [3.783, 0.12, 7.403], [2.861, 4.543, 10.028], [3.461, 9.398, 6.372], [7.389, 7.328, 11.696], [7.291, 8.768, 8.914], [8.755, 1.414, 7.899], [5.125, 9.09, 17.01], [6.486, 8.242, 17.145], [8.327, 4.682, 10.672], [8.323, 0.044, 14.171], [4.28, 6.754, 11.439], [2.096, 7.242, 5.503], [6.136, 8.044, 8.024], [7.091, 1.838, 5.77], [3.233, 6.478, 12.65], [9.135, 4.276, 7.119], [0.604, 6.722, 5.99], [6.324, 7.329, 6.56], [3.176, 3.6, 8.755], [9.879, 4.07, 10.843], [0.375, 1.677, 11.581], [8.098, 1.712, 10.591], [7.843, 4.937, 9.137], [9.776, 2.42, 5.624], [7.446, 8.174, 10.356], [1.58, 8.361, 9.305], [1.421, 3.504, 6.789], [3.222, 7.095, 7.826], [8.482, 6.167, 11.42], [3.409, 7.758, 6.348], [8.639, 8.682, 7.955], [4.867, 5.965, 16.059], [4.869, 7.239, 5.839], [5.166, 2.519, 13.042], [10.0, 7.893, 5.725], [8.78, 8.806, 6.307], [1.864, 10.208, 10.898], [7.026, 10.352, 9.162], [7.24, 4.035, 11.603], [0.57, 3.29, 11.649], [6.852, 7.98, 18.736], [8.424, 3.676, 14.324], [5.224, 0.85, 7.179], [3.758, 9.966, 8.864], [2.097, 3.611, 11.119], [4.173, 5.358, 10.568], [0.204, 5.249, 5.37], [0.657, 6.54, 7.608], [2.799, 9.214, 9.965], [5.748, 2.313, 6.658], [9.829, -0.019, 9.762], [3.771, 5.864, 17.241], [9.705, 5.673, 15.875], [8.903, 2.206, 24.692], [10.525, 1.047, 15.514], [11.095, 3.823, 20.548], [6.001, 3.882, 20.541], [6.016, 7.566, 20.584], [1.982, 0.552, 19.028], [6.842, 5.719, 21.005], [3.654, 5.711, 24.686], [11.119, 7.592, 20.415], [11.345, 2.209, 24.635], [4.248, 4.184, 19.607], [8.905, 5.705, 24.687], [3.647, 9.21, 24.689], [11.299, 7.462, 22.678], [10.05, 7.458, 24.264], [10.132, 1.912, 20.286], [7.463, 9.206, 23.164], [2.061, 2.201, 21.048], [10.051, 0.455, 24.267], [4.318, 6.9, 19.814], [8.576, 3.953, 22.875], [6.836, 3.56, 18.779], [4.818, 2.102, 20.807], [4.797, 0.457, 24.265], [6.049, 0.456, 22.68], [8.578, 0.454, 22.879], [1.181, 1.016, 17.146], [6.05, 7.455, 22.678], [4.797, 7.459, 24.262], [4.8, 3.958, 24.266], [6.036, 0.509, 20.428], [6.914, 1.72, 15.95], [10.031, 8.606, 14.631], [2.214, 5.711, 23.159], [11.329, 0.384, 20.656], [1.799, 7.351, 18.791], [7.463, 5.705, 23.164], [8.577, 7.457, 22.877], [6.049, 3.956, 22.682], [11.301, 0.457, 22.679], [9.414, 4.272, 19.769], [11.346, 5.71, 24.632], [8.501, 2.523, 19.223], [7.389, 9.17, 20.974], [9.062, 2.37, 17.281], [3.327, 7.461, 22.87], [3.328, 0.46, 22.873], [1.986, 9.114, 20.974], [7.462, 2.203, 23.165], [3.347, 2.318, 19.367], [2.211, 9.211, 23.159], [9.991, 9.442, 20.566], [8.66, 0.549, 16.201], [11.341, 9.211, 24.634], [2.214, 2.209, 23.161], [3.652, 2.21, 24.69], [1.8, 3.854, 18.96], [1.608, 5.72, 20.89], [9.97, -0.145, 17.818], [9.659, 7.469, 19.078], [6.088, 9.206, 24.632], [10.05, 3.954, 24.262], [6.094, 2.206, 24.638], [6.096, 5.71, 24.638], [8.899, 9.206, 24.697], [3.328, 3.959, 22.875], [4.896, 9.355, 20.545], [2.958, 5.633, 19.019], [11.3, 3.955, 22.676], [8.626, 9.196, 19.076], [2.956, 2.156, 17.291], [1.73, 10.555, 14.13], [3.703, 3.537, 13.884], [6.27, 6.74, 16.505], [2.238, 10.105, 16.331], [7.331, 2.122, 12.705], [1.594, 6.66, 14.755], [4.655, 0.896, 16.427], [7.528, 3.809, 16.271], [10.084, 9.778, 12.287], [10.761, 7.402, 16.279], [9.734, 5.249, 13.794], [4.736, 0.829, 18.671], [5.23, 4.471, 15.483], [3.465, 9.061, 18.795], [3.13, 1.638, 14.645], [7.584, 0.556, 19.048], [0.603, 3.715, 13.212], [2.951, 8.86, 13.788], [7.343, 2.279, 21.04]]}, "run_times": ["melt and quench of 2 cells with the learned potential PET-MAD, 64 runs (164 atoms): 2,636 to 8,797 s each on 4 vCPUs (AMD EPYC, Intel Xeon).", "r²SCAN relaxation, 127 runs (164 atoms): 116 to 1,249 s each on 16 vCPUs (AMD EPYC, Intel Xeon).", "HSE06 single point, 4 runs (164 atoms): 659 to 1,110 s each on 16 vCPUs (Intel Xeon)."]}